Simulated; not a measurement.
{"material": "AlN with Zn on 4.17% of the cation sites and Ti on 4.17% of the cation sites, stress-free", "wanted": "its permittivity, stiffness and piezoelectric constants", "series": ["AlN with 2 X on cation sites and 2 Ti on cation sites, in a cell of 48 formula units, stress-free: the element X changes", "Wurtzites with 2 Zn on cation sites and 2 Ti on cation sites, in a cell of 48 formula units, stress-free: the host changes", "AlN with 2 Zn on cation sites and 2 X on cation sites, in a cell of 48 formula units, stress-free: the element X changes", "AlN with n Zn on cation sites and n Ti on cation sites, in a cell of 48 formula units, stress-free: the number n changes"], "method": "Plane-wave PAW DFT in our DFT code, at 0 K, in a neutral periodic cell of 48 formula units, Al44Zn2Ti2N48, with a smooth cutoff centred at 570 eV (510 in HSE06). Structures were searched with the learned potential PET-MAD, and relaxed on the forces of r²SCAN+rVV10. The cations are in one fixed quasi-random arrangement. The cell's a and c are relaxed, and it keeps its hexagonal shape. Values in r²SCAN, PBEsol, LDA and HSE06 are each relaxed again in that functional, on its own lattice. Gaps are between the last filled and the first empty level on four k-points that include Γ, after a search for lower electronic states. Optical permittivities and Born charges are by perturbation theory, on k-points that our DFT code refines. The ions' harmonic response, the stiffness and the Berry phases are by finite differences on the k-point (¼, ¼, ¼), and in HSE06 on those four points.", "definitions": "Permittivities are relative and at fixed strain, stiffnesses are at fixed field, and piezoelectric constants are the proper ones. All are those of one domain, with no part from moving walls, hopping defects or a change of phase. Axis 3 is c, from a cation to the anion that it bonds along c, and the tensors are averaged about it. d33f = e33/C33 and e31f = e31 − e33·C13/C33 are a clamped film's, kt² = e33²/(e33² + ε₀·ε33·C33), and the sound speed is the longitudinal one at open circuit. The effective polar frequency is that at which one vibration with all the Born charges' strength would give the ions' part of the permittivity. The shifts are means along axis 3, for a field or a strain along it, and linearity is tested only there. Coordinations are Hoppe's effective ones.", "known_errors": ["Mean errors of r²SCAN+rVV10 against measurements at room temperature, with marks that were set beforehand: undoped wurtzites' stiffness, 5% on 15 values (mark 10%); undoped wurtzites' piezoelectric constants, 17% on 6 values (mark 20%); undoped wurtzites' static permittivity, 8% on 5 values (mark 15%); AlScN's stiffness, 5% on 14 values (mark 10%) and 8% on 6 changes with doping (mark 50%); AlScN's piezoelectric constants e, 10% on 11 values (mark 20%) and 22% on 2 changes with doping (mark 50%); AlScN's piezoelectric constants d, 13% on 7 values (mark 30%); d33 in wurtzite alloys other than AlScN, 57% on 4 values (mark 30%), which misses; their gain in d33, 37% on 6 changes with doping (mark 50%); AlN alloys' coupling, 36% on 7 values (mark 30%) and 65% on 2 changes with doping (mark 50%), which misses; AlN alloys' sound speed, 6% on 5 values (mark 7%) and 20% on 3 changes with doping (mark 50%); AlN alloys' static permittivity, 19% on 8 values (mark 20%); wurtzites' optical permittivity, 12% on 11 values (mark 10%) and 37% on 5 changes with doping (mark 50%), which misses.", "For AlN and its alloys alone, the sizes were off by these amounts: static permittivity −35 to +15% (9 values); constants e −13 to +24% (14 values); constants d −22 to +28% (9 values); coupling −4 to +94% (7 values); stiffness −16 to +14% (19 values); optical permittivity −6 to −3% (3 values).", "Most alloys' measured values are films' or resonators', and laboratories differ by up to about half, so that error may not all be the method's. Strained films, GaN's piezoelectric constants and hosts other than AlN, GaN and ZnO weren't checked against measurements.", "Against denser k-meshes, in three alloys, the semilocal permittivities, stiffnesses and e33 moved by 0.2% at most, and the shears' e by under 2%.", "In 8 polar cells VASP, along our DFT code's patterns of shifts, differed on average by 12.6% in the ions' part of ε33, 1.2% in e33 and 0.3% in C33.", "In 12 nitride alloys, the standard deviation between two or three quasi-random arrangements was 0 to 8% in e33, 1 to 12% in d33f and 0 to 5% in ε33."], "phases": {"wurtzite": {"static_permittivity_33": {"r²SCAN+rVV10": 9.91, "r²SCAN": 9.94, "PBEsol": 10.63, "LDA": 10.35, "HSE06": 9.88}, "static_permittivity_11": {"r²SCAN+rVV10": 8.21, "r²SCAN": 8.23, "PBEsol": 8.75, "LDA": 8.54, "HSE06": 8.16}, "optical_permittivity_33": {"r²SCAN+rVV10": 4.67, "r²SCAN": 4.66, "PBEsol": 5.1, "LDA": 5.0, "HSE06": 4.54}, "optical_permittivity_11": {"r²SCAN+rVV10": 4.42, "r²SCAN": 4.41, "PBEsol": 4.8, "LDA": 4.71, "HSE06": 4.32}, "e33_C_per_m2": {"r²SCAN+rVV10": 1.54, "r²SCAN": 1.49, "PBEsol": 1.62, "LDA": 1.69, "HSE06": 1.56}, "e31_C_per_m2": {"r²SCAN+rVV10": -0.58, "r²SCAN": -0.55, "PBEsol": -0.61, "LDA": -0.64, "HSE06": -0.57}, "e15_C_per_m2": {"r²SCAN+rVV10": -0.29, "r²SCAN": -0.27, "PBEsol": -0.31, "LDA": -0.33, "HSE06": -0.29}, "d33_pm_per_V": {"r²SCAN+rVV10": 5.7, "r²SCAN": 5.5, "PBEsol": 6.7, "LDA": 6.7, "HSE06": 5.8}, "d31_pm_per_V": {"r²SCAN+rVV10": -2.3, "r²SCAN": -2.2, "PBEsol": -2.7, "LDA": -2.7, "HSE06": -2.3}, "d15_pm_per_V": {"r²SCAN+rVV10": -2.5, "r²SCAN": -2.4, "PBEsol": -3.0, "LDA": -3.1, "HSE06": -2.5}, "d33f_pm_per_V": {"r²SCAN+rVV10": 4.28, "r²SCAN": 4.14, "PBEsol": 4.89, "LDA": 4.87, "HSE06": 4.36}, "e31f_C_per_m2": {"r²SCAN+rVV10": -1.06, "r²SCAN": -1.01, "PBEsol": -1.16, "LDA": -1.22, "HSE06": -1.07}, "thickness_coupling_kt2_percent": {"r²SCAN+rVV10": 7.0, "r²SCAN": 6.6, "PBEsol": 7.8, "LDA": 8.2, "HSE06": 7.2}, "C33_GPa": {"r²SCAN+rVV10": 361, "r²SCAN": 361, "PBEsol": 332, "LDA": 348, "HSE06": 358}, "C11_GPa": {"r²SCAN+rVV10": 390, "r²SCAN": 389, "PBEsol": 362, "LDA": 380, "HSE06": 390}, "C12_GPa": {"r²SCAN+rVV10": 142, "r²SCAN": 139, "PBEsol": 138, "LDA": 146, "HSE06": 142}, "C13_GPa": {"r²SCAN+rVV10": 112, "r²SCAN": 110, "PBEsol": 111, "LDA": 118, "HSE06": 114}, "C44_GPa": {"r²SCAN+rVV10": 116, "r²SCAN": 116, "PBEsol": 105, "LDA": 109, "HSE06": 117}, "sound_speed_along_c_km_per_s": {"r²SCAN+rVV10": 10.63, "r²SCAN": 10.62, "PBEsol": 10.28, "LDA": 10.41, "HSE06": 10.59}, "gap_eV": {"r²SCAN+rVV10": 3.1, "r²SCAN": 3.09, "PBEsol": 2.74, "LDA": 2.74, "HSE06": 4.29}, "lattice_constants_A": {"r²SCAN+rVV10": [3.119, 4.985], "r²SCAN": [3.123, 4.992], "PBEsol": [3.127, 4.993], "LDA": [3.102, 4.953], "HSE06": [3.121, 4.981]}, "what_explains_them_in_r²SCAN+rVV10": {"c_over_a": 1.598, "mean_u": 0.3821, "least_and_most_buckling_of_a_column_A": [0.52, 0.61], "volume_per_cation_site_A3": 21.0, "density_g_per_cm3": 3.437, "by_element": {"Al": {"coordination": 4.0, "bond_A": 1.89, "bader_charge_e": 2.5, "born_charge_11_33_e": [2.57, 2.72], "shift_against_N_pm_per_MV_per_cm": 0.22, "shift_against_N_pm_per_percent_of_strain": 0.94}, "Zn": {"coordination": 4.0, "bond_A": 2.022, "bader_charge_e": 1.09, "born_charge_11_33_e": [1.75, 1.9], "shift_against_N_pm_per_MV_per_cm": 0.21, "shift_against_N_pm_per_percent_of_strain": 1.12}, "Ti": {"coordination": 4.0, "bond_A": 1.919, "bader_charge_e": 2.05, "born_charge_11_33_e": [3.16, 3.79], "shift_against_N_pm_per_MV_per_cm": 0.26, "shift_against_N_pm_per_percent_of_strain": 1.69}, "N": {"coordination": 4.0, "bond_A": 1.894, "bader_charge_e": -2.42, "born_charge_11_33_e": [-2.56, -2.73]}}, "effective_polar_frequency_11_33_per_cm": [661, 601], "ions'_part_of_the_permittivity_33": {"linear": 5.23, "between fields of ±1 MV/cm": 5.23}, "with_the_ions_clamped": {"e33_C_per_m2": -0.51, "C33_GPa": 461}, "ions'_part_of_e33_C_per_m2": {"linear": 2.05, "between strains of ±0.5%": 2.05}}}}, "changes": {"from": "AlN, stress-free", "the wurtzite phase's static permittivity along c": {"r²SCAN+rVV10": 0.76, "r²SCAN": 0.77, "PBEsol": 0.84, "LDA": 0.82, "HSE06": 0.73, "methods_agree_on_the_sign": "yes"}, "the wurtzite phase's e33, in C/m²": {"r²SCAN+rVV10": 0.03, "r²SCAN": 0.03, "PBEsol": 0.03, "LDA": 0.05, "HSE06": 0.03, "methods_agree_on_the_sign": "yes"}, "the wurtzite phase's d33 with its plane clamped, in pm/V": {"r²SCAN+rVV10": 0.36, "r²SCAN": 0.33, "PBEsol": 0.41, "LDA": 0.44, "HSE06": 0.34, "methods_agree_on_the_sign": "yes"}, "the wurtzite phase's thickness coupling kt², in %": {"r²SCAN+rVV10": 0.2, "r²SCAN": 0.2, "PBEsol": 0.2, "LDA": 0.3, "HSE06": 0.1, "methods_agree_on_the_sign": "too close to tell"}, "the wurtzite phase's C33, in GPa": {"r²SCAN+rVV10": -23, "r²SCAN": -23, "PBEsol": -22, "LDA": -23, "HSE06": -23, "methods_agree_on_the_sign": "yes"}}, "r²SCAN+rVV10_structure_of_the_wurtzite_phase": {"cell_A": [[9.357, 0.0, 0.0], [0.0, 10.804, 0.0], [0.0, 0.0, 9.97]], "fractional_positions": {"Al": "0.0000 0.0008 0.9999; 0.1669 0.2498 0.9992; 0.0006 0.1665 0.2500; 0.1648 0.4150 0.2476; 0.0009 0.9998 0.5002; 0.1669 0.2467 0.5009; 0.0000 0.1667 0.7498; 0.1646 0.4154 0.7509; 0.9996 0.4999 0.9992; 0.1657 0.7504 0.9995; 0.0031 0.6657 0.2516; 0.1662 0.9175 0.2506; 0.9966 0.4999 0.5028; 0.1632 0.7534 0.5017; 0.9999 0.6663 0.7499; 0.1662 0.9178 0.7517; 0.3328 0.0004 0.9976; 0.5000 0.2496 0.0001; 0.3326 0.1665 0.2501; 0.4992 0.4127 0.2461; 0.5002 0.2454 0.5009; 0.3343 0.1653 0.7507; 0.3333 0.4997 0.0014; 0.4989 0.7507 0.9959; 0.3299 0.6676 0.2486; 0.4993 0.9208 0.2512; 0.5006 0.7545 0.5022; 0.3319 0.6695 0.7502; 0.4996 0.9184 0.7509; 0.6670 0.0004 0.9995; 0.8331 0.2492 0.9992; 0.6672 0.1660 0.2500; 0.8367 0.4136 0.2507; 0.6668 0.9997 0.5006; 0.8334 0.2483 0.5006; 0.6657 0.1658 0.7494; 0.8329 0.4163 0.7502; 0.6666 0.4986 0.9968; 0.8349 0.7515 0.9964; 0.8345 0.9210 0.2517; 0.6708 0.4978 0.5029; 0.8359 0.7525 0.5017; 0.6678 0.6668 0.7502; 0.8340 0.9180 0.7498", "Zn": "0.3326 0.0008 0.5029; 0.5025 0.4141 0.7523", "Ti": "0.3332 0.4993 0.4973; 0.6669 0.6675 0.2467", "N": "0.9997 0.0011 0.1898; 0.1655 0.2504 0.1894; 0.9997 0.1664 0.4407; 0.1614 0.4160 0.4397; 0.9999 0.0007 0.6913; 0.1665 0.2502 0.6914; 0.0000 0.1670 0.9405; 0.1668 0.4175 0.9415; 0.9996 0.5004 0.1905; 0.1660 0.7495 0.1899; 0.9989 0.6650 0.4417; 0.1562 0.9120 0.4366; 0.9998 0.4995 0.6922; 0.1651 0.7511 0.6918; 0.9996 0.6663 0.9409; 0.1647 0.9159 0.9430; 0.3326 0.0000 0.1894; 0.5010 0.2477 0.1909; 0.3325 0.1775 0.4358; 0.5059 0.4156 0.4385; 0.3322 0.9986 0.7055; 0.5000 0.2399 0.6874; 0.3331 0.1679 0.9425; 0.4992 0.4172 0.9553; 0.3321 0.5005 0.1955; 0.4965 0.7509 0.1889; 0.3333 0.6707 0.4401; 0.5105 0.9125 0.4368; 0.3226 0.5058 0.6850; 0.5004 0.7499 0.6920; 0.3326 0.6664 0.9411; 0.5014 0.9162 0.9425; 0.6677 0.9999 0.1897; 0.8337 0.2494 0.1903; 0.6684 0.1657 0.4398; 0.8344 0.4151 0.4401; 0.6678 0.9987 0.6914; 0.8333 0.2499 0.6911; 0.6669 0.1665 0.9407; 0.8335 0.4163 0.9415; 0.6688 0.4979 0.1914; 0.8371 0.7522 0.1902; 0.6676 0.6660 0.4396; 0.8338 0.9170 0.4412; 0.6769 0.5057 0.6882; 0.8341 0.7513 0.6916; 0.6673 0.6669 0.9437; 0.8337 0.9171 0.9408"}}, "run_times": ["one phase's search with PET-MAD, and its r²SCAN+rVV10 relaxations in our DFT code, 2 runs (96 atoms): 134 to 182 s each on 8 vCPUs (AMD EPYC).", "r²SCAN+rVV10 relaxations and responses to fields and strains, for 1 phase, in our DFT code (96 atoms): 669 s on 16 vCPUs (AMD EPYC).", "the phases relaxed again in r²SCAN, in our DFT code, with steps from PET-MAD (96 atoms): 66 s on 8 vCPUs (AMD EPYC).", "r²SCAN relaxations and responses to fields and strains, for 1 phase, in our DFT code (96 atoms): 372 s on 16 vCPUs (AMD EPYC).", "the phases relaxed again in PBEsol, in our DFT code, with steps from PET-MAD (96 atoms): 33 s on 8 vCPUs (AMD EPYC).", "PBEsol relaxations and responses to fields and strains, for 1 phase, in our DFT code (96 atoms): 304 s on 16 vCPUs (AMD EPYC).", "the phases relaxed again in LDA, in our DFT code, with steps from PET-MAD (96 atoms): 38 s on 8 vCPUs (AMD EPYC).", "LDA relaxations and responses to fields and strains, for 1 phase, in our DFT code (96 atoms): 331 s on 16 vCPUs (Intel Xeon).", "HSE06 relaxations and responses to fields and strains, for 1 phase, in our DFT code (96 atoms): 120 s on one H200."]}